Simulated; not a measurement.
{"formula": "C3H12NNaO8P2", "space_group": "P-1", "property": "point defect", "of": {"defect": "S on O's site", "site": ["O", "2i", 0.3603, 0.2997, 0.9727]}, "method": {"name": "r²SCAN+rVV10 supercell at one k-point, searched from several starting structures in PBEsol, relaxed in VASP, given its energies by single points in our DFT code, corrected for its size, and set against HSE06's band edges", "program": "VASP 6.6.1 for the supercells' structures, with our DFT code for their energies, our DFT code for the band edges and the permittivity, and pydefect 0.10.1 for the correction", "known_error": "This sort of defect wasn't checked systematically, but donors' levels deeper than 0.1 eV were 0.4 eV from measured ones on average, and anion vacancies' 0.6 eV, and localised holes were up to 0.8 eV too deep; formation energies were 0.5 eV off for Schottky and Frenkel pairs, nearly all in halides, and a like calculation of neutral oxygen vacancies was 0.8 eV off. All those tests but the oxygen vacancies' had VASP's energies for the supercells, and not our DFT code's. The cells weren't relaxed again in our DFT code, which would usually change the energies only slightly."}, "notes": ["An electron that might trap itself beside it wasn't sought. Only the nearest neighbours are listed, so longer bonds may be left out. HSE06 often makes so wide a gap too narrow, by a few tenths of an eV or, in the widest, by over 2 eV, so levels may lie further from one edge or both than is given, and one just inside the true gap may be missed. The edges' error also passes into the formation energies of charged states, and of those with a shallow or localised carrier.", "The remaining notes are on the crystal's structure and ground state.", "The gap in r²SCAN+rVV10 is typically 20 to 30% too narrow, by our tests."], "caution": "Some of these results are doubtful; see the notes after them.", "values": {"host_band_gap_eV": 6.67, "stable_charges": [1, 0], "further_charges_may_be_stable": true, "transition_levels": [{"charges": "+1/0", "above_valence_band_eV": 1.37, "below_conduction_band_eV": 5.31, "kind": "hole localised at the defect"}], "formation_energy_with_fermi_level_at_valence_band_top_eV": {"+1": -0.95, "0": 0.41}, "formation_energy_with_fermi_level_in_mid_gap_eV": 0.41, "growth_for_these_energies": {"chemical_potentials_from_elements_at_0_K_eV": {"S": 0.0, "O": -2.74}, "in_equilibrium_with": ["the phases into which the crystal would decompose, in its place", "elemental C", "elemental S", "solid CH₄ from the Materials Project", "solid NaH₂PO₄ from the Materials Project", "solid Na₂H₂P₂O₇ from the Materials Project"]}, "unpaired_electrons": {"+1": 1, "0": 0}}, "structure": {"cell": {"a": 5.827, "b": 9.062, "c": 9.229, "alpha": 85.86, "beta": 77.03, "gamma": 87.71}, "sites": [["Na", "2i", 0.2012, 0.3996, 0.3808], ["C", "2i", 0.1155, 0.0143, 0.8091], ["C", "2i", 0.1696, 0.9446, 0.6597], ["C", "2i", 0.3363, 0.8088, 0.6459], ["P", "2i", 0.2363, 0.6614, 0.7929], ["P", "2i", 0.3518, 0.744, 0.457], ["O", "2i", 0.0177, 0.3701, 0.1955], ["O", "2i", 0.1587, 0.6387, 0.4594], ["O", "2i", 0.261, 0.7279, 0.942], ["O", "2i", 0.3567, 0.8772, 0.3472], ["O", "2i", 0.3603, 0.2997, 0.9727], ["O", "2i", 0.3962, 0.3389, 0.5783], ["O", "2i", 0.4133, 0.5331, 0.7595], ["O", "2i", 0.4305, 0.1597, 0.3411], ["N", "2i", 0.0133, 0.1656, 0.7876], ["H", "2i", -0.0154, 0.9519, 0.8908], ["H", "2i", 0.0045, 0.9144, 0.6333], ["H", "2i", 0.0432, 0.785, 0.113], ["H", "2i", 0.1352, 0.2316, 0.7167], ["H", "2i", 0.1321, 0.8414, 0.2604], ["H", "2i", 0.2483, 0.0284, 0.5735], ["H", "2i", 0.2291, 0.3285, 0.0559], ["H", "2i", 0.2725, 0.0255, 0.8525], ["H", "2i", 0.3809, 0.3856, 0.9002], ["H", "2i", 0.4251, 0.7161, 0.9705], ["H", "2i", 0.3958, 0.4235, 0.6462], ["H", "2i", 0.4124, 0.0509, 0.3424]], "relaxed_in": "r²SCAN+rVV10", "starting_structure": "a measured one from the Crystallography Open Database"}, "ground_state": {"method": "r²SCAN+rVV10", "program": "our DFT code", "energy_above_hull_meV_per_atom": 109, "magnetic_order": "none"}, "notes_on_the_results": {"notes": ["Charges from +2 to −2 were calculated, in a supercell of 108 atoms whose images lie 9.7 Å apart. There, at one mean-value k-point, away from Γ, VASP relaxed 16 defect structures with PBEsol, and then, with r²SCAN+rVV10, the best at each charge that the defect held. A relaxation stops, often at its first step in the second functional, once it is predicted to gain under 4 meV more in the first or 8 meV in the second, and that gain is counted. One that runs out of steps may have up to 50 meV left. The size correction (after Kumagai and Oba) uses a static permittivity of 4.3 to 5.6 by axis. Of three sites it is on the one that is lowest at a charge of 0, by 0.09 and 0.22 eV in PBEsol. Its other charges were started only there, and on another site its levels may differ. Of the eight sites that O has, only three were calculated.", "Aligned by the mean electrostatic potential, HSE06's valence-band top lies 0.72 eV below r²SCAN+rVV10's, and its conduction-band bottom 0.44 eV above r²SCAN+rVV10's, whose gap is 5.52 eV with the supercell's settings. Unless it is said below, a deep level stays put while those edges move, so its depth changes by that edge's shift.", "The formation energies and levels are from single points in our DFT code with r²SCAN+rVV10, at the same k-point, on the structures that VASP relaxed: the perfect cell's and the defect's at charges of +1, 0, −1 and −2, and also as the trapped hole distorts it. The elements' energies are our DFT code's too, as the chemical potentials are. The structures, the spins, the orbitals that decide which states count and the relaxation that follows a capture are VASP's. So are r²SCAN's own gap and band edges above, and the energy by which the perfect crystal traps a carrier, which therefore compares only roughly with the energies here.", "At the level (+1/0) the hole is localised on a single S (one with 2 H neighbours). Its energy is taken from the orbital that it empties, in the distorted cell with that orbital filled, since r²SCAN would spread it out, and moves with the valence-band top from r²SCAN to HSE06.", "At a charge of 0, it has 2 H at 1.36 to 1.40 Å, where O had 2 H at 0.99 Å, and lies 0.6 Å off the site. At a charge of −2, it has 2 H at 1.36 to 1.39 Å, where O had 3 H at 0.98 to 1.46 Å (of which 1 H is now 3.20 Å away), and lies 0.7 Å off the site, and one H atom has moved 2.0 Å away from the defect's site. At a charge of +1 the defect has the localised hole. 85% of its orbital is on one S. The S's 2 bonds to H, of 1.36 to 1.40 Å, lengthen by between 0.42 and 0.49 Å. The angle between those two bonds opens from 92° to 103°. A bond forms between one H and one O, which close from 1.88 to 1.05 Å.", "By these energies the crystal can't form from H₂, N₂ and O₂ at 1000 K and 1 bar (−0.71 eV for H, −1.03 eV for N and −1.10 eV for O), so, of the growths that its competing phases allow, the one that needs the least of those gases is taken, whether or not it is the best. These energies put the crystal 109 meV per atom above its competing phases of other formulas, so it is taken as level with them, which narrows the chemical potentials' range or fixes them.", "The following capture's numbers are only for information, and aren't settled, since the energy of one of its two charges isn't. At a charge of −2 the defect can capture a hole from the valence-band top, which frees 4.14 eV. Its luminescence isn't settled, since with the atoms held the charge of −1 didn't stay on the defect, so these numbers are only for information. The atoms then move, by 8.5 amu^½ Å in mass-weighted distance, and give 2.76 eV to phonons, so the emission peaks at 1.38 eV. Of that relaxation, 0.24 eV is the correction for the cell's size, mostly for the ions' polarisation beyond it. The motion and its forces are only those within the cell. By the forces that set off that motion, the phonons' mean energy is 27 meV, and so the Huang–Rhys factor is 103. That makes the band 0.64 eV wide at half its height in the cold, and 0.93 eV at 300 K. The two states' parabolas cross 0.17 eV up, which is the classical barrier to capture without light. Any error in HSE06's gap passes into these energies. This capture is at the level (−1/−2), 4.14 eV above the valence-band top and 2.54 eV below the conduction-band bottom. That isn't among the levels above, since the state at a charge of −1 misses being stable by 0.43 eV where it comes nearest. In that state, with one unpaired electron and 62% of the atoms' spin on one C, it has 2 H at 1.35 to 1.40 Å, where O had 3 H at 0.98 to 1.46 Å (of which 1 H is now 2.90 Å away), and lies 1.3 Å off the site, and one H atom has moved 1.4 Å off its site.", "The last two electrons at a charge of −2 were also put into the perfect crystal, with their distortion, and relaxed as the defect was. That test has VASP's energies. Their level there is 4.59 eV above the valence-band top. The defect's own level can't be set directly against that, since its size correction puts the whole charge at the guest. With the guest and the pair corrected as two point charges instead, the defect binds each electron about as deeply as the perfect crystal does. The crystal may also hold a deeper pair of another kind, which wasn't sought.", "At a charge of −2 the last two electrons are bound hardly more deeply, if at all, than a pair that the perfect crystal holds by itself. So they may well be the host's, and that charge isn't counted. By this method a hole also traps itself in the perfect crystal, by 1.15 eV, so no more than the rest of its depth binds it to the defect. Whether a charge more negative than 0 is stable isn't known, since that turns on an energy that this method can't give.", "These numbers aren't settled, and are only for information. With the Fermi level at the valence-band top, the formation energy came out at 5.41 eV at a charge of −1 and 9.54 eV at −2. Counted from the valence-band top, the runs put the level (0/−2) at 4.57 eV.", "With the Fermi level less than 0.95 eV above the valence-band top its energy is below zero, so it would form until it had pushed the Fermi level back. No growth is in equilibrium with so unstable a crystal. Its own atoms' chemical potentials are on average 0.11 eV higher than those that are used, and one element's may be many times that, which would shift the formation energies, but not the levels."]}, "run_times": {"this_property": ["Our DFT code, r²SCAN single point, 2 runs (54 atoms): 8 s (24 k-points) and 18 s (84 k-points) on 16 vCPUs (AMD EPYC).", "Our DFT code, r²SCAN single point with band energies, 2 runs (54 atoms, 24 k-points): 17 s (bands at 29 k-points) and 20 s (bands at 85 k-points) on 16 vCPUs (AMD EPYC).", "Our DFT code, HSE06 single point (54 atoms, 12 k-points): 1.9 min on 16 vCPUs (AMD EPYC).", "Our DFT code, r²SCAN single point with band energies (54 atoms, 40 k-points, bands at 4 k-points): 12 s on 16 vCPUs (AMD EPYC).", "Our DFT code, r²SCAN DFPT Γ-point phonons, permittivity and Born charges with their ground state (54 atoms, 24 k-points, further k-points of its own for the field's response): 2.5 min on 16 vCPUs (AMD EPYC).", "pydefect, finite-size charge corrections, 43 runs: 2 to 5 s each on 4 vCPUs, summing to 2.0 min.", "Our DFT code, r²SCAN+rVV10 single point, 6 runs (108 atoms, 1 k-point): from 30 s to 52 s (spin-polarised, charged cell) on 4 vCPUs (Intel Xeon), summing to 3.8 min.", "Our DFT code, r²SCAN+rVV10 single point with band energies, 2 runs (54 atoms, 40 k-points): 61 s (bands at 12 k-points) and 77 s (bands at 4 k-points) on 4 vCPUs (Intel Xeon).", "Its runs, timed or not, include those on the perfect crystal, and any on an element, but not those behind its hull of competing phases."]}}